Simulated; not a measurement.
{"series": "Wet etching by HCl, with 3 further water molecules: In(OH)₂(H₂O) bound to a metal through O", "what_changes": "the group that leaves", "about": "These values are gathered from the members' own records, and the series may have further members that aren't given here. A pair of members is compared in the methods that have both. The methods disagree on it if two put it in opposite orders, each by more than any stated margin, and it's otherwise too close to tell if one is within that margin. Signs are counted likewise. A percentage is null where the mean size is within the margin. Agreement between methods doesn't show that they're right.", "quantities": [{"quantity": "the free-energy barrier at 25 °C, in kJ/mol, as the largest rise from the separate reactants, their complex or an intermediate", "methods_and_checks": ["Each cluster is a free molecule, whose name gives the bond that breaks after a dash, or as atoms 1 and 2 of its SMILES, and one step's rate isn't a film's etch rate. The functionals' values are def2-TZVPD single points by PySCF 2.15.1, in SMD water unless another continuum is named, on B3LYP-D4's structures, which a learned potential proposed, and with B3LYP-D4's vibrations. Any CCSD(T) is Psi4 1.11's DLPNO, with MP2's correction to the basis limit and ωB97M-V's solvation. The separate reactants are the cluster alone, and the etchant with its waters, each at 1 mol/L but for water, which is pure. Every method's barrier is along the path whose top is the lowest found by ωB97M-V, though it may start from a minimum beside that path, and every method's highest free energy is on that same path, which needn't be the lowest by the other methods. These calculations missed their check against measurements. ωB97M-V's barriers are 13 kJ/mol (17%) off on average for molecules in water, and order 49 of 53 clearly different pairs rightly, but its differences are about as far off as the measured ones are large. Against films' etch rates it's 27 kJ/mol (30%) off for Si, Ge and their compounds, and 44 (54%) too low for metals' oxides. It orders only 24 of 35 clear pairs of films rightly, and wrongly makes nitride faster than silica in dilute HF, and Ge slower than Si in H₂O₂.", "A metal starts with at most four neighbours here, fewer than it has in many solids, and so may react far more easily than its film. Its levels include its uptake of water, which is taken to be fast, so they aren't like for like with a nonmetal's. It can take up only the case's own few waters, which it shares with any second metal, so it may still have too few.", "The etchant's parts start together, and the cost of bringing them together from a dilute bath is left out."], "members": [{"member": "In(OH)₂(H₂O)–OIn(OH)₂(H₂O)", "note": "Binding first. Its zero leaves out the coming together of Cl⁻ and H₃O⁺ from a dilute bath, whose free energy is +22 kJ/mol by ωB97M-V at 1 mol/L, from three waters round each. The cluster's form has OH(In) and OH(In)(In) in place of the named form's O(In)(In) and OH₂(In), since none was found that is clearly lower by ωB97M-V.", "ωB97M-V": 34.5, "PBE0-D3(BJ)": 26.3, "r²SCAN-D4": 29.4, "LC-ωPBE-D3(BJ)": 30.8, "ωB97M-V in C-PCM": 38.3}, {"member": "In(OH)₂(H₂O)–OGa(OH)₂(H₂O)", "note": "Binding first. Its zero leaves out the coming together of Cl⁻ and H₃O⁺ from a dilute bath, whose free energy is +22 kJ/mol by ωB97M-V at 1 mol/L, from three waters round each. The cluster's form has OH(Ga) and OH(Ga)(In) in place of the named form's O(Ga)(In) and OH₂(Ga), since none was found that is clearly lower by ωB97M-V.", "ωB97M-V": 36.9, "PBE0-D3(BJ)": 30.3, "r²SCAN-D4": 32.6, "LC-ωPBE-D3(BJ)": 33.6, "ωB97M-V in C-PCM": 42.2}, {"member": "In(OH)₂(H₂O)–OZn(OH)(H₂O)₂", "note": "Binding first. Its zero leaves out the coming together of Cl⁻ and H₃O⁺ from a dilute bath, whose free energy is +22 kJ/mol by ωB97M-V at 1 mol/L, from three waters round each. The cluster's form has OH(In) and OH(In)(Zn) in place of the named form's O(In)(Zn) and OH₂(In), since none was found that is clearly lower by ωB97M-V.", "ωB97M-V": 34.3, "r²SCAN-D4": 29.5, "ωB97M-V in C-PCM": 32.7}, {"member": "In(OH)₂(H₂O)–OSn(OH)₃", "note": "Binding first. Its zero leaves out the coming together of Cl⁻ and H₃O⁺ from a dilute bath, whose free energy is +22 kJ/mol by ωB97M-V at 1 mol/L, from three waters round each.", "ωB97M-V": 48.5, "PBE0-D3(BJ)": 41.4, "r²SCAN-D4": 44.4, "LC-ωPBE-D3(BJ)": 46.8, "ωB97M-V in C-PCM": 53.1}]}, {"quantity": "the path's highest free energy above the separate reactants at 25 °C, in kJ/mol", "methods_and_checks": ["Each cluster is a free molecule, whose name gives the bond that breaks after a dash, or as atoms 1 and 2 of its SMILES, and one step's rate isn't a film's etch rate. The functionals' values are def2-TZVPD single points by PySCF 2.15.1, in SMD water unless another continuum is named, on B3LYP-D4's structures, which a learned potential proposed, and with B3LYP-D4's vibrations. Any CCSD(T) is Psi4 1.11's DLPNO, with MP2's correction to the basis limit and ωB97M-V's solvation. The separate reactants are the cluster alone, and the etchant with its waters, each at 1 mol/L but for water, which is pure. Every method's barrier is along the path whose top is the lowest found by ωB97M-V, though it may start from a minimum beside that path, and every method's highest free energy is on that same path, which needn't be the lowest by the other methods. These calculations missed their check against measurements. ωB97M-V's barriers are 13 kJ/mol (17%) off on average for molecules in water, and order 49 of 53 clearly different pairs rightly, but its differences are about as far off as the measured ones are large. Against films' etch rates it's 27 kJ/mol (30%) off for Si, Ge and their compounds, and 44 (54%) too low for metals' oxides. It orders only 24 of 35 clear pairs of films rightly, and wrongly makes nitride faster than silica in dilute HF, and Ge slower than Si in H₂O₂.", "A metal starts with at most four neighbours here, fewer than it has in many solids, and so may react far more easily than its film. Its levels include its uptake of water, which is taken to be fast, so they aren't like for like with a nonmetal's. It can take up only the case's own few waters, which it shares with any second metal, so it may still have too few.", "The etchant's parts start together, and the cost of bringing them together from a dilute bath is left out."], "members": [{"member": "In(OH)₂(H₂O)–OIn(OH)₂(H₂O)", "ωB97M-V": -89.7, "PBE0-D3(BJ)": -66.2, "r²SCAN-D4": -89.3, "LC-ωPBE-D3(BJ)": -78.6, "ωB97M-V in C-PCM": -118.2}, {"member": "In(OH)₂(H₂O)–OGa(OH)₂(H₂O)", "ωB97M-V": -73.5, "PBE0-D3(BJ)": -54.9, "r²SCAN-D4": -69.5, "LC-ωPBE-D3(BJ)": -61.5, "ωB97M-V in C-PCM": -97.0}, {"member": "In(OH)₂(H₂O)–OZn(OH)(H₂O)₂", "ωB97M-V": -51.1, "PBE0-D3(BJ)": -31.9, "r²SCAN-D4": -52.7, "LC-ωPBE-D3(BJ)": -40.6, "ωB97M-V in C-PCM": -73.3}, {"member": "In(OH)₂(H₂O)–OSn(OH)₃", "ωB97M-V": -108.2, "PBE0-D3(BJ)": -85.0, "r²SCAN-D4": -106.0, "LC-ωPBE-D3(BJ)": -99.5, "ωB97M-V in C-PCM": -128.1}], "agreement": {"margin": 4.0, "all methods": {"on_each_member's_sign": {"agree": 4, "disagree": 0}, "on_each_pair's_order": {"agree": 6, "disagree": 0}}, "PBE0-D3(BJ) against ωB97M-V": {"on_each_member's_sign": {"agree": 4, "disagree": 0}, "on_each_pair's_order": {"agree": 6, "disagree": 0}, "mean_difference": 21.1, "mean_absolute_difference_as_percent_of_the_mean_size": 26.2, "mean_absolute_difference_in_changes_between_members_as_percent_of_their_mean_size": 10.0}, "r²SCAN-D4 against ωB97M-V": {"on_each_member's_sign": {"agree": 4, "disagree": 0}, "on_each_pair's_order": {"agree": 6, "disagree": 0}, "mean_difference": 1.25, "mean_absolute_difference_as_percent_of_the_mean_size": 2.5, "mean_absolute_difference_in_changes_between_members_as_percent_of_their_mean_size": 9.9}, "LC-ωPBE-D3(BJ) against ωB97M-V": {"on_each_member's_sign": {"agree": 4, "disagree": 0}, "on_each_pair's_order": {"agree": 6, "disagree": 0}, "mean_difference": 10.6, "mean_absolute_difference_as_percent_of_the_mean_size": 13.1, "mean_absolute_difference_in_changes_between_members_as_percent_of_their_mean_size": 5.6}, "ωB97M-V in C-PCM against ωB97M-V": {"on_each_member's_sign": {"agree": 4, "disagree": 0}, "on_each_pair's_order": {"agree": 6, "disagree": 0}, "mean_difference": -23.5, "mean_absolute_difference_as_percent_of_the_mean_size": 29.2, "mean_absolute_difference_in_changes_between_members_as_percent_of_their_mean_size": 14.5}}}, {"quantity": "the free energy of the whole reaction with the neutral reagent, between separate molecules with no explicit water at 25 °C, in kJ/mol", "methods_and_checks": ["Each cluster is a free molecule, whose name gives the bond that breaks after a dash, or as atoms 1 and 2 of its SMILES, and one step's rate isn't a film's etch rate. The functionals' values are def2-TZVPD single points by PySCF 2.15.1, in SMD water unless another continuum is named, on B3LYP-D4's structures, which a learned potential proposed, and with B3LYP-D4's vibrations. Any CCSD(T) is Psi4 1.11's DLPNO, with MP2's correction to the basis limit and ωB97M-V's solvation. The separate reactants are the cluster alone, and the etchant with its waters, each at 1 mol/L but for water, which is pure.", "Against eight measured equilibria, ωB97M-V's net reactions are 28 kJ/mol (109%) too favourable for the four in which HF replaces a borate's OH, and 6 (47%) off on average for the rest."], "members": [{"member": "In(OH)₂(H₂O)–OIn(OH)₂(H₂O)", "note": "The form of [OH][In]([OH])(<-[OH2])[O][In]([OH])([OH])<-[OH2] that is used has OH(In) and OH(In)(In) in place of the named form's O(In)(In) and OH₂(In), since none was found that is clearly lower by ωB97M-V.", "ωB97M-V": -58.9, "PBE0-D3(BJ)": -58.3, "r²SCAN-D4": -52.1, "LC-ωPBE-D3(BJ)": -55.4, "CCSD(T)": -59.2, "ωB97M-V in C-PCM": -49.1}, {"member": "In(OH)₂(H₂O)–OGa(OH)₂(H₂O)", "note": "The form of [OH][Ga]([OH])(<-[OH2])[O][In]([OH])([OH])<-[OH2] that is used has OH(Ga) and OH(Ga)(In) in place of the named form's O(Ga)(In) and OH₂(Ga), since none was found that is clearly lower by ωB97M-V.", "ωB97M-V": -56.2, "PBE0-D3(BJ)": -56.2, "r²SCAN-D4": -50.2, "LC-ωPBE-D3(BJ)": -53.2, "CCSD(T)": -58.1, "ωB97M-V in C-PCM": -47.0}, {"member": "In(OH)₂(H₂O)–OZn(OH)(H₂O)₂", "note": "The form of [OH][Zn](<-[OH2])(<-[OH2])[O][In]([OH])([OH])<-[OH2] that is used has OH(In) and OH(In)(Zn) in place of the named form's O(In)(Zn) and OH₂(In), since none was found that is clearly lower by ωB97M-V.", "ωB97M-V": -31.6, "PBE0-D3(BJ)": -28.6, "r²SCAN-D4": -24.4, "LC-ωPBE-D3(BJ)": -26.0, "CCSD(T)": -34.2, "ωB97M-V in C-PCM": -9.5}, {"member": "In(OH)₂(H₂O)–OSn(OH)₃", "ωB97M-V": -90.9, "PBE0-D3(BJ)": -92.1, "r²SCAN-D4": -87.5, "LC-ωPBE-D3(BJ)": -87.7, "CCSD(T)": -86.2, "ωB97M-V in C-PCM": -85.2}], "agreement": {"margin": 4.0, "all methods": {"on_each_member's_sign": {"agree": 4, "disagree": 0}, "on_each_pair's_order": {"agree": 5, "disagree": 0, "too_close_to_tell": 1}}, "PBE0-D3(BJ) against ωB97M-V": {"on_each_member's_sign": {"agree": 4, "disagree": 0}, "on_each_pair's_order": {"agree": 5, "disagree": 0, "too_close_to_tell": 1}, "mean_difference": 0.6, "mean_absolute_difference_as_percent_of_the_mean_size": 2.0, "mean_absolute_difference_in_changes_between_members_as_percent_of_their_mean_size": 7.3}, "r²SCAN-D4 against ωB97M-V": {"on_each_member's_sign": {"agree": 4, "disagree": 0}, "on_each_pair's_order": {"agree": 5, "disagree": 0, "too_close_to_tell": 1}, "mean_difference": 5.85, "mean_absolute_difference_as_percent_of_the_mean_size": 9.8, "mean_absolute_difference_in_changes_between_members_as_percent_of_their_mean_size": 6.8}, "LC-ωPBE-D3(BJ) against ωB97M-V": {"on_each_member's_sign": {"agree": 4, "disagree": 0}, "on_each_pair's_order": {"agree": 5, "disagree": 0, "too_close_to_tell": 1}, "mean_difference": 3.83, "mean_absolute_difference_as_percent_of_the_mean_size": 6.4, "mean_absolute_difference_in_changes_between_members_as_percent_of_their_mean_size": 4.5}, "CCSD(T) against ωB97M-V": {"on_each_member's_sign": {"agree": 4, "disagree": 0}, "on_each_pair's_order": {"agree": 5, "disagree": 0, "too_close_to_tell": 1}, "mean_difference": -0.025, "mean_absolute_difference_as_percent_of_the_mean_size": 4.0, "mean_absolute_difference_in_changes_between_members_as_percent_of_their_mean_size": 13.0}, "ωB97M-V in C-PCM against ωB97M-V": {"on_each_member's_sign": {"agree": 4, "disagree": 0}, "on_each_pair's_order": {"agree": 5, "disagree": 0, "too_close_to_tell": 1}, "mean_difference": 11.7, "mean_absolute_difference_as_percent_of_the_mean_size": 19.7, "mean_absolute_difference_in_changes_between_members_as_percent_of_their_mean_size": 27.6}}}]}